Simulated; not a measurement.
{"formula": "Cs3Bi2PuTe6", "space_group": "C2/m", "property": "relaxed structure and formation energy", "method": {"name": "r²SCAN+rVV10", "program": "dft", "known_error": "On compounds of Pa to Cm in our tests, with or without rVV10, it missed over 50 measured formation enthalpies by 0.07 to 0.08 eV per atom and 147 volumes by 2.2% on average."}, "notes": ["A learned potential took the relaxation's first steps, and DFT finished it. No distortion of lower symmetry was looked for, except any that an order of spins or orbitals brings, so the crystal may be unstable against one.", "The values with spin–orbit coupling rest on a further run, with no atom moved and the spins started along c. All the others leave it out. With Pa to Cm we haven't tested the coupling's effect on the formation energy against measurement, and it can differ much between functionals and between programs.", "The hull is built from a list of measured and predicted phases of these elements, in the same method. Most of those were relaxed by a learned potential and then loosely by DFT, which in a few left the potential's cell as it was.", "In our tests the cohesive energies of Th to Cm missed by up to 1 eV per atom.", "Without spin–orbit coupling, which lowers free atoms of Tl, Pb, Bi and Po, the cohesive energy is too high.", "The density takes Pu's mass number as 244.", "A label such as Cs1 counts that element's sites, in the structure's order.", "The formation energy is relative to bcc Cs, rhombohedral Bi, distorted δ-Pu (not its usual form, antiferromagnetic in r²SCAN+rVV10, unlike the real metal) and trigonal Te.", "Our list of phases has no other structure of this formula, so none was compared.", "A partly filled 5f shell has several states in r²SCAN, and a calculation can end in one that is up to 0.1 eV per atom above the lowest, with another gap and another ranking of the magnetic orders.", "The moments on plutonium are the spins alone, without the orbital moment, which opposes the spin and is usually as large or larger. The real moments on plutonium, and their order, may be quite different, or they may vanish. With five 5f electrons plutonium's real moment is about 1 μB at most, and with six it is zero, so a larger spin here doesn't mean a larger real moment.", "Plutonium has no stable isotope, so this crystal is radioactive.", "Its two gaps alone don't show whether spin–orbit coupling has inverted the bands.", "With moments on an open 5f shell, the gap in r²SCAN+rVV10 was typically one to two thirds of HSE06's in our tests, both without spin–orbit coupling, which may narrow them.", "With spin–orbit coupling a gap in r²SCAN+rVV10 is usually too narrow, unless the bands are inverted, so it needn't be nearer the real one than the gap without.", "r²SCAN+rVV10 can choose the wrong magnetic order, or give one to a crystal that really has none."], "structure": {"cell": {"a": 7.979, "b": 13.81, "c": 9.247, "beta": 106.85}, "sites": [["Cs", "2a", 0, 0, 0], ["Cs", "4g", 0, 0.3331, 0], ["Bi", "4h", 0, 0.1668, 0.5], ["Pu", "2d", 0, 0.5, 0.5], ["Te", "4i", 0.2304, 0, 0.6953], ["Te", "8j", 0.2321, 0.3331, 0.6937]], "relaxed_in": "r²SCAN+rVV10", "before_relaxation": {"source": "a calculated one from the Alexandria database", "space_group": "C2/m", "cell": {"a": 8.115, "b": 14.071, "c": 9.281, "beta": 106.98}, "sites": [["Cs", "2a", 0, 0, 0], ["Cs", "4g", 0, 0.3321, 0], ["Bi", "4h", 0, 0.1663, 0.5], ["Pu", "2d", 0, 0.5, 0.5], ["Te", "4i", 0.2313, 0, 0.6914], ["Te", "8j", 0.2296, 0.3336, 0.6906]]}}, "values": {"formation_energy_eV_per_atom": -0.981, "energy_above_hull_meV_per_atom": 3, "cohesive_energy_eV_per_atom": 3.16, "band_gap_eV": 1.0, "gap_is_direct": true, "least_direct_gap_eV": 1.0, "density_g_per_cm3": 6.22, "volume_Å3_per_atom": 40.63, "magnetic_order": "ferromagnetic", "kind_of_order_is_decided_in_this_method": true, "net_moment_μB_per_formula_unit": 5.0, "formation_energy_with_spin_orbit_eV_per_atom": -0.928, "band_gap_with_spin_orbit_eV": 0.67, "dimensions_of_bonding": 3, "is_polar": false, "nearest_neighbours_Å": {"Bi–Te": 3.16, "Pu–Te": 3.17, "Cs–Te": 3.78}, "neighbours": {"Cs1": "6 Te (2 at 3.78 and 4 at 3.79 Å)", "Cs2": "6 Te (4 at 3.79 and 2 at 3.81 Å)", "Bi": "6 Te (4 at 3.16 and 2 at 3.17 Å) [BiTe₆ octahedron, angles 87 to 93°]", "Pu": "6 Te (4 at 3.17 and 2 at 3.18 Å) [PuTe₆ octahedron, angles 87 to 93°]", "Te1": "2 Bi at 3.17 Å, 1 Pu at 3.18 Å and 3 Cs (1 at 3.78 and 2 at 3.79 Å)", "Te2": "2 Bi at 3.16 Å, 1 Pu at 3.17 Å and 3 Cs (2 at 3.79 and 1 at 3.81 Å)"}, "lowest_mixture_of_other_formulas": [{"formula": "CsBiTe2", "space_group": "R-3m", "share_of_atoms": 0.667, "formation_energy_eV_per_atom": -0.742, "structure_is_by_analogy": true}, {"formula": "CsPuTe2", "space_group": "P6_3/mmc", "share_of_atoms": 0.333, "formation_energy_eV_per_atom": -1.468, "structure_is_from": "Alexandria"}], "energy_above_that_mixture_meV_per_atom": 3}, "notes_on_the_results": {"notes": ["Through its 6 Te, Bi shares edges with 3 Bi and 3 Pu. Through its 6 Te, Pu shares edges with 6 Bi. That count leaves out Cs.", "The band gap is direct, at the zone-boundary point k = (0.5, 0.5, 0). Both edges of the gap belong to the majority spin. The valence bands are as high at the zone-boundary point k = (0.5, 0.5, −0.5), to within 0.01 eV. Here k is in the reciprocal axes of the conventional cell."]}, "run_times": {"relaxation_and_ground_state": ["The learned potential PET-OMat, first guess at the structure, which DFT may not use (12 atoms): 11 s on 4 vCPUs (AMD EPYC).", "r²SCAN+rVV10 single point (12 atoms, 3×3×3 k-mesh, spin-polarised): 7.2 min on 4 vCPUs (Intel Xeon).", "r²SCAN+rVV10 single point, 12 runs (spin-polarised): from 65 s (24 atoms, 20 k-points, light settings) to 11 min (24 atoms, 48 k-points) on 16 vCPUs, summing to 37 min.", "r²SCAN+rVV10 relaxation, 5 runs (spin-polarised): from 2.1 min (12 atoms, 45 k-points, 7 steps) to 14 min (24 atoms, 30 k-points, 8 steps) on 16 vCPUs, summing to 29 min.", "r²SCAN+rVV10 relaxation, 2 runs (24 atoms, spin-polarised): 17 min (48 k-points, 4 steps) and 23 min (30 k-points, 6 steps) on 32 vCPUs (Intel Xeon).", "r²SCAN+rVV10 single point with band energies, 4 runs (12 atoms, spin-polarised): from 4.3 min (16 k-points, bands at 14 k-points) to 10 min (96 k-points, bands at 65 k-points) on 16 vCPUs (Intel Xeon), summing to 29 min.", "r²SCAN+rVV10+SOC single point with band energies, 2 runs (12 atoms, 16 k-points): 6.6 min (bands at 14 k-points) and 21 min (with a search for the band edges over many further k-points) on 16 vCPUs (Intel Xeon).", "Together these used 54 vCPU-hours."]}}